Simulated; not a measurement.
{"formula": "Cs3Cr2I9", "space_group": "R-3c", "property": "relaxed structure and formation energy", "method": {"name": "r²SCAN+U+rVV10 (U = 1 eV on Cr)", "program": "our DFT code", "known_error": "On oxides and halides with a U in our tests, it missed measured formation enthalpies by 0.03 eV per atom and volumes by 2% on average. Its competing phases and elements may have used any of our builds. Put on one zero, their energies agreed within 0.13 meV per atom in nine of ten, but about one magnetic run in fifty ended in another state."}, "notes": ["The values with spin–orbit coupling rest on a further run, with no atom moved and the spins started along c. All the others leave it out. In our tests on six compounds, our DFT code and VASP differed by 0.01 eV per atom on average in the coupling's effect on the formation energy.", "The hull is built from a list of measured and predicted phases of these elements, in the same method. Most of those were relaxed by a learned potential and then loosely by DFT, which in a few left the potential's cell as it was.", "The energies of the metals with a U, and of O₂, F₂ and Cl₂, each have a shift that is fitted to measured formation enthalpies.", "A label such as I1 counts that element's sites, in the structure's order.", "The formation energy is relative to bcc Cs, Cr's fitted energy and solid I₂.", "A real form can lie above another if it is made at high pressure or temperature. DFT can also misrank two forms, as r²SCAN puts rutile above anatase, and hcp Co above bcc.", "In our tests on five chlorides and bromides, the gap in r²SCAN with a U was up to 1.5 eV too narrow.", "With spin–orbit coupling a gap in r²SCAN+U+rVV10 is usually too narrow, so it needn't be nearer the real one than the gap without.", "r²SCAN+U+rVV10 can choose the wrong magnetic order, or give one to a crystal that really has none."], "caution": "Some of these results are doubtful; see the notes after them.", "structure": {"cell": {"a": 13.792, "c": 20.461}, "sites": [["Cs", "18e", 0.3392, 0, 0.25], ["Cr", "12c", 0, 0, 0.1628], ["I", "18e", 0.8428, 0, 0.25], ["I", "36f", -0.0017, 0.1649, 0.0921]], "relaxed_in": "r²SCAN+U+rVV10 (U = 1 eV on Cr)", "before_relaxation": {"source": "a measured one from the Crystallography Open Database", "space_group": "R-3c", "cell": {"a": 14.07, "c": 20.82}, "sites": [["Cs", "18e", 0.3268, 0, 0.25], ["Cr", "12c", 0, 0, 0.1713], ["I", "18e", 0.8379, 0, 0.25], ["I", "36f", 0.0276, 0.1699, 0.093]]}}, "values": {"formation_energy_eV_per_atom": -1.106, "energy_above_hull_meV_per_atom": 16, "band_gap_eV": 1.2, "gap_is_direct": true, "least_direct_gap_eV": 1.2, "density_g_per_cm3": 4.86, "volume_Å3_per_atom": 40.12, "magnetic_order": "antiferromagnetic", "kind_of_order_is_decided_in_this_method": true, "net_moment_μB_per_formula_unit": 0.0, "formation_energy_with_spin_orbit_eV_per_atom": -1.094, "band_gap_with_spin_orbit_eV": 1.07, "dimensions_of_bonding": 3, "is_polar": false, "nearest_neighbours_Å": {"Cr–I": 2.71, "Cs–I": 3.94}, "neighbours": {"Cs": "12 I at 3.94 to 4.25 Å [CsI₁₂ anticuboctahedron]", "Cr": "6 I (3 at 2.71 and 3 at 2.81 Å) [CrI₆ octahedron, angles 84 to 94°]", "I1": "2 Cr at 2.81 Å (79° apart) and 4 Cs (2 at 4.05 and 2 at 4.16 Å)", "I2": "1 Cr at 2.71 Å and 4 Cs at 3.94 to 4.25 Å"}, "shortest_distances_of_other_pairs_Å": {"Cr–Cr": 3.57}, "lowest_mixture_of_other_formulas": [{"formula": "CrI3", "space_group": "P3_112", "share_of_atoms": 0.571, "formation_energy_eV_per_atom": -0.566, "structure_is_from": "the Materials Project"}, {"formula": "CsI", "space_group": "Pm-3m", "share_of_atoms": 0.429, "formation_energy_eV_per_atom": -1.802, "structure_is_from": "the Materials Project"}], "energy_above_that_mixture_meV_per_atom": -10}, "measured": ["Measured at an unlisted temperature: a = 14.070 Å and c = 20.820 Å (Leuenberger et al., Journal of Solid State Chemistry 64, 90, 1986; COD 1530276). The relaxed volume is 5.6% smaller. In the measured cell, the relaxed fractional coordinates put the farthest atom 0.38 Å from its measured place. One Cr atom's nearest Cr in the measured crystal lies at 3.28 Å, and in the relaxed one those two lie 3.57 Å apart. Either the calculation or the measurement may be at fault, since published coordinates are often much less sure than the cell.", "Measured: volume 42.49 Å³/atom (diffraction)."], "notes_on_the_results": {"notes": ["DFT reaches this structure both by itself and after a learned potential has taken the relaxation's first steps. No distortion of lower symmetry was looked for, except any that an order of spins or orbitals brings, so the crystal may be unstable against one.", "Its volume ends 6% smaller than in the measured structure from which it began, which is beyond the usual error.", "Through its 6 I, Cr shares a face with 1 Cr. That count leaves out Cs.", "The crystal lies 16 meV per atom above another structure of this formula, a measured one (COD 1530275) in space group P6_3/mmc. That structure has a formation energy of −1.122 eV per atom and 40.3 Å³ per atom, and is listed with 28 atoms in its primitive cell. On its own mesh of k-points, that structure's gap is 1.1 eV in r²SCAN+U+rVV10 (a full calculation may find another magnetic order, and a gap that differs by about 1 eV).", "Occupations of the d shells' natural orbitals, out of 1 for each spin, with U = 1 eV on Cr: Cr, majority 0.99 × 3, 0.52 × 2 and minority 0.24 × 2, 0.07 × 3.", "The band gap is direct, at Γ.", "Its band edges weren't searched for again with spin–orbit coupling, so its gap with that may be too wide."]}, "run_times": {"relaxation_and_ground_state": ["Our DFT code, r²SCAN+U+rVV10 single point, 11 runs (spin-polarised): from 8 s (28 atoms, 9 k-points, light settings) to 35 s (28 atoms, 9 k-points) on 16 vCPUs, summing to 3.8 min.", "Our DFT code, r²SCAN+U+rVV10 single point (28 atoms, 2×2×2 k-mesh, spin-polarised, light settings): 46 s on 4 vCPUs (Intel Xeon).", "Our DFT code, r²SCAN+U+rVV10 relaxation, 5 runs (28 atoms, spin-polarised): from 30 s (50 k-points, 2 steps) to 58 s (3×3×3 k-mesh, 4 steps) on 16 vCPUs, summing to 3.2 min.", "Our DFT code, r²SCAN+U+rVV10 single point with band energies, 4 runs (28 atoms, spin-polarised): from 26 s (9 k-points, bands at 8 k-points) to 74 s (50 k-points, bands at 24 k-points) on 16 vCPUs (AMD EPYC), summing to 3.4 min.", "Our DFT code, r²SCAN+U+rVV10+SOC single point with band energies (28 atoms, 9 k-points, bands at 8 k-points): 86 s on 16 vCPUs (Intel Xeon).", "Together these used 3.2 vCPU-hours."]}}